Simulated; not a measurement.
{"film": "amorphous In–Ga–Zn oxide (In:Ga:Zn = 1:1:4)", "defect": "one added H", "series": "Added H atoms in amorphous In–Ga–Zn oxide (In:Ga:Zn = 1:1:4), from site to site", "method": "Plane-wave PAW DFT in our DFT code, at the one k-point (¼, ¼, ¼) and at the film's own fixed lattice. r²SCAN found the structures, with the middle of a smooth cutoff at 330 eV in the searches and then at 540 eV. HSE06, DD-PBE0 and HISS are single points at those structures, at 510 eV. DD-PBE0 has 1/ε∞ = 0.272 of exact exchange, by the film's calculated ε∞, and HISS is a double range-separated hybrid. An even number of electrons was relaxed without spin, and then tested for a lower magnetic state in r²SCAN, but in the hybrids only at saddles with a narrow gap. \"HSE06, relaxed\" is no single point, but has each structure converged again in HSE06. At each charge DFT relaxed starting structures about the site, and for a full shell that stayed there a learned potential proposed more. The lowest form at the site was taken, which needn't be the lowest in the cell. Where hops were searched, it then settled, step by step, into any lower minimum that it reaches with its electrons kept, either over less than 0.2 eV or, if that minimum is no hop away, by a way no higher than its lowest hop. Values are for the settled form unless they say otherwise. H was searched throughout one sphere, of radius 3.5 Å about an O, so its forms lie at different places. At +1 it's a hydroxyl. At −1 it was searched as H⁻ on metal, and separately as a hydroxyl beside two electrons that metals trap within 4.2 Å of the H, and a level takes the lower of those in each method unless it says otherwise. That second search mostly began by drawing two metals together as the O between them made way. It had no learned potential, hops or settling, so how fast its form arises is unknown, and charge 0 wasn't started from it. A hop moves an O or H by over 1.5 Å to another site, or changes what an H is bonded to. It keeps any trapped electrons at every minimum and saddle on its way, and in r²SCAN has a barrier back of at least 0.15 eV. Its barrier is r²SCAN's highest saddle over the start, with no zero-point energy or correction for images. Where it has several, those within 0.1 eV of that one were tested too, and some lower ones, as where its prefactor is large. Its rate adds the waiting time over any of them that lengthens the wait by a quarter or more in some method. An untested one may still be the slowest. A rate is along that one way, and counts no time in any minimum but the start. A hop's end may fall further. A single hop may be undone, so these aren't the activation energies of diffusion. Climbing-image nudged elastic bands (NEBs) ran towards the likeliest neighbouring minima. A saddle was sought at each hump, and any that converged was relaxed down both sides, until saddles, or NEBs with no hump, joined the two ends, or a few rounds had run. The lowest hops found are given, with each sort of end in turn. Rates are from harmonic transition-state theory with quantum modes and no thermal expansion, times Skodje and Truhlar's tunnelling factor for a parabolic barrier. A prefactor is one saddle's rate divided by exp(−barrier/kT), so it includes the zero-point energy, which the barrier leaves out. Every method's rate has r²SCAN's prefactor, in which any other mode within 15 cm⁻¹ of zero counts as 15. The modes are the whole cell's, at the lower cutoff. Structures and charges are r²SCAN's. In, Ga and Zn count as bonded to O within 2.65, 2.35 and 2.5 Å, and to H within 2.45, 2.2 and 2.25. A bond to O is broken or made if it passes that by 0.15 Å on both sides. Coordinates are in Å from the O, the vacant site, the H or the middle of two H.", "film's_making": "The film is modelled by 6 cubic, periodic and stoichiometric cells of 156 atoms, with no surface and no hydrogen of their own. A learned potential cooled each from a melt, at 10 K/ps from 1,900 to 700 K, at no pressure. 2 more of this film's cells were dropped for beginning to crystallise. r²SCAN relaxed the cells to zero pressure, though a cube keeps a shear stress of about 1 GPa, and aged them: it put a vacancy (neutral, and +2) or a proton at each O, or a hydride beside each metal atom, relaxed, undid that and relaxed again, and kept any form that was over 0.04 eV lower with no O–O or metal–metal bond. A wider search can still find lower ones. A sputtered or ALD film isn't made so, and its structure may differ.", "known_errors": "At 34 sites r²SCAN's search was repeated with twice the effort and another seed. Of their 50 lowest barriers, 37 stayed within 0.05 eV. The rest moved by a median of 24%, and three several-fold, mostly as the defect began in another form. At the full cutoff and with opposite finite differences, 12 hops' r²SCAN prefactors moved by 0.08 of a decade (root mean square; 20%), but the harmonic approximation itself wasn't tested. Converged again in cells eight times as large, in r²SCAN at the lower cutoff, 61 barriers moved by 0.10 eV (root mean square; 12% of their mean), and most where the defect rearranges the film widely. Nine more had saddles whose filled level lay over r²SCAN's conduction edge or within 0.3 eV of it, and at least four of those ionised. Even with their electrons kept at the defect, the nine fell by 25% on average (17% in HSE06 at those structures), and two by over 75%. At the same structures, 31 r²SCAN barriers differed in VASP by 0.05 eV (root mean square; 6%). Against the RPA at the same structures, 36 barriers of defects with H were on average 12% lower in r²SCAN, and 7 to 8% in HSE06 and DD-PBE0, while HISS's scattered by 12%. For 24 of bare vacancies, the root mean square difference was 5% in HSE06 and DD-PBE0, 10% in r²SCAN and 14% in HISS. ", "lab_check": "We found no measurement of single hops in a film, or of H⁻'s, so only H⁺'s long-range diffusion was tested. For H⁺ in crystalline In₂O₃, HSE06's diffusivity at 450 °C was 6 times the measured one, within our bar of 30 times, but its activation energy was 44% (0.21 eV) too high, which misses our bar of 25%. In amorphous InGaZnO₄, HSE06's diffusivity (a geometric mean of eight cells) was off from four measured ones by a factor of 12 (from the logarithms' root mean square), within the bar of 30, being about 12 times too low at 100 °C and 19 times too high at 400. Its activation energy was 54% (0.44 eV) over the slope through those four, which misses the bar of 25%, and the other methods' were 46 to 68% over. The search was widened after the first comparison, in which HSE06 had a factor of 14 and 61%. The four are from one study, by way of a later paper's figure, of films rich in H whose ratio we took to be 1:1:1, and don't lie on one line: deuterium's slope up to 200 °C is 0.89 eV, and H's from 300 °C is 1.29. In crystalline ZnO, where we set no bar as measured slopes disagree, HSE06's diffusivity at 300 °C was about 85 times two measured ones, which traps may lower. Models of films' anneals and transistors' drift that were built on like calculations have missed their tests against measurements.", "cell": {"atoms": "In12 Ga12 Zn48 O84", "side_Å": 12.49, "film's_density_g/cm³": 5.7}, "site": "cell 1, site 80, an O that was chosen at random, apart from its cell's others", "charges": [{"charge": "+1", "start": {"hydrogen_is": "a hydroxyl", "hydrogen": [{"nearest_O_Å": 0.968, "next_O_Å": 2.75, "between_those_O_Å": 3.65, "nearest_O's_metals": "Ga at 1.94 Å (5 O), Zn at 2.03 Å (4 O)", "Bader_charge_e": 0.57}]}, "search": "20 relaxations at neighbouring places, 26 NEBs and 31 saddles", "hops": [{"hop": "the proton moves to another O", "saddles_on_the_way": 1, "H_moves_Å": [1.75], "film's_change": {"furthest_move": "O by 0.62 Å", "move_over_0.5_Å": "1 O", "bonds_made": "1 In–O"}, "saddle": {"its_unstable_mode_moves_most": "H", "hydrogen": [{"nearest_O_Å": 1.21, "next_O_Å": 1.29, "between_those_O_Å": 2.5, "nearest_O's_metals": "Zn at 1.94 Å (4 O), In at 2.02 Å (5 O), Zn at 2.22 Å (5 O)", "Bader_charge_e": 0.61}], "atoms_within_3.5_Å_of_the_moving_H_xyz": "H 0.00 0.00 0.00; O 0.99 0.12 -0.68; O -0.94 -0.09 0.88; In 2.24 -0.63 0.72; Zn -1.09 -0.64 -2.11; Zn 0.93 1.91 -1.42; Zn -0.49 1.36 2.15; O -0.81 1.30 -2.22; O 1.36 0.56 2.42; O 0.18 -2.01 -2.01; Ga -2.81 -0.27 0.61; O 1.14 -2.23 1.59; Zn -0.88 -2.43 1.70; Zn 1.85 -1.08 -2.35; O -2.90 -0.77 -1.23; O 1.01 3.16 0.00; Zn -2.40 1.97 -1.32", "imaginary_wavenumber_cm⁻¹": 1073}, "end": {"hydrogen_is": "a hydroxyl", "hydrogen": [{"nearest_O_Å": 0.97, "next_O_Å": 2.09, "between_those_O_Å": 2.64, "nearest_O's_metals": "Zn at 1.99 Å (4 O), In at 2.07 Å (5 O), Zn at 2.08 Å (5 O)", "Bader_charge_e": 0.58}]}, "end_over_the_start_eV": {"r²SCAN": 0.03, "HSE06": 0.01, "DD-PBE0": 0.01, "HISS": 0.03, "HSE06, relaxed": 0.01}, "barrier_eV": {"r²SCAN": 0.57, "HSE06": 0.6, "DD-PBE0": 0.62, "HISS": 0.76, "HSE06, relaxed": 0.6}, "barrier's_range_across_methods": {"eV": 0.19, "percent_of_their_mean": 31}, "zero-point_change_eV": -0.16, "rates": {"100 °C": {"prefactor_THz": 2700.0, "log10_of_the_rate_per_second": {"r²SCAN": 7.8, "HSE06": 7.4, "DD-PBE0": 7.0, "HISS": 5.2, "HSE06, relaxed": 7.3}, "range_in_decades": 2.6, "H's_rate_over_D's": 5.7}, "250 °C": {"prefactor_THz": 520.0, "log10_of_the_rate_per_second": {"r²SCAN": 9.2, "HSE06": 9.0, "DD-PBE0": 8.7, "HISS": 7.4, "HSE06, relaxed": 8.9}, "range_in_decades": 1.9, "H's_rate_over_D's": 3.3}, "400 °C": {"prefactor_THz": 230.0, "log10_of_the_rate_per_second": {"r²SCAN": 10.1, "HSE06": 9.9, "DD-PBE0": 9.7, "HISS": 8.7, "HSE06, relaxed": 9.9}, "range_in_decades": 1.4, "H's_rate_over_D's": 2.6}}}, {"hop": "the proton moves to another O", "saddles_on_the_way": 2, "H_moves_Å": [2.22], "film's_change": {"furthest_move": "O by 0.80 Å", "move_over_0.5_Å": "2 O", "bonds_broken": "1 Ga–O", "bonds_made": "1 In–O and 1 Zn–O"}, "saddle": {"its_unstable_mode_moves_most": "H", "hydrogen": [{"nearest_O_Å": 1.185, "next_O_Å": 1.28, "between_those_O_Å": 2.44, "nearest_O's_metals": "Zn at 2.13 Å (5 O), In at 2.19 Å (5 O), In at 2.23 Å (5 O)", "Bader_charge_e": 0.6}], "atoms_within_3.5_Å_of_the_moving_H_xyz": "H 0.00 0.00 0.00; O 0.84 -0.83 0.12; O -1.01 0.76 0.19; Zn -1.03 -1.65 0.71; O 1.53 1.67 1.02; In 2.41 0.47 -0.67; In 1.37 -0.16 2.18; Zn -0.32 2.45 0.93; O -0.55 -0.92 2.62; Ga -2.73 0.68 -0.55; O -2.72 -1.27 -0.34; O 0.47 -0.93 -3.02; Zn -0.86 0.34 -3.26; In -2.30 0.32 2.57", "imaginary_wavenumber_cm⁻¹": 863}, "end": {"hydrogen_is": "a hydroxyl", "hydrogen": [{"nearest_O_Å": 1.011, "next_O_Å": 1.67, "between_those_O_Å": 2.67, "nearest_O's_metals": "Zn at 2.15 Å (5 O), Zn at 2.17 Å (5 O), In at 2.23 Å (5 O)", "Bader_charge_e": 0.61}]}, "end_over_the_start_eV": {"r²SCAN": 0.1, "HSE06": 0.03, "DD-PBE0": 0.03, "HISS": -0.02, "HSE06, relaxed": 0.04}, "barrier_eV": {"r²SCAN": 0.59, "HSE06": 0.55, "DD-PBE0": 0.55, "HISS": 0.53, "HSE06, relaxed": 0.55}, "barrier's_range_across_methods": {"eV": 0.06, "percent_of_their_mean": 10}, "zero-point_change_eV": -0.09, "rates": {"100 °C": {"prefactor_THz": 120.0, "log10_of_the_rate_per_second": {"r²SCAN": 6.1, "HSE06": 6.6, "DD-PBE0": 6.6, "HISS": 6.8, "HSE06, relaxed": 6.6}, "range_in_decades": 0.8, "H's_rate_over_D's": 4.4}, "250 °C": {"prefactor_THz": 40.0, "log10_of_the_rate_per_second": {"r²SCAN": 7.9, "HSE06": 8.3, "DD-PBE0": 8.3, "HISS": 8.4, "HSE06, relaxed": 8.3}, "range_in_decades": 0.6, "H's_rate_over_D's": 2.9}, "400 °C": {"prefactor_THz": 22.0, "log10_of_the_rate_per_second": {"r²SCAN": 8.9, "HSE06": 9.2, "DD-PBE0": 9.2, "HISS": 9.3, "HSE06, relaxed": 9.2}, "range_in_decades": 0.4, "H's_rate_over_D's": 2.4}}}, {"hop": "the proton moves to another O", "saddles_on_the_way": 2, "H_moves_Å": [1.65], "film's_change": {"furthest_move": "Zn by 0.92 Å", "move_over_0.5_Å": "1 Zn and 3 O", "bonds_broken": "1 Ga–O and 1 Zn–O", "bonds_made": "1 In–O and 2 Zn–O"}, "saddle": {"its_unstable_mode_moves_most": "H", "hydrogen": [{"nearest_O_Å": 1.191, "next_O_Å": 1.22, "between_those_O_Å": 2.4, "nearest_O's_metals": "Zn at 1.91 Å (3 O), In at 2.26 Å (5 O), In at 2.27 Å (5 O)", "Bader_charge_e": 0.61}], "atoms_within_3.5_Å_of_the_moving_H_xyz": "H 0.00 0.00 0.00; O 1.03 0.54 0.25; O -1.12 -0.48 -0.04; Zn -0.20 1.97 0.59; Zn -0.67 -2.39 0.01; O 1.39 -2.09 -0.21; In 1.54 -1.12 1.70; In 2.38 -0.51 -1.23; O -1.11 1.42 2.22; O -0.36 -1.74 2.30; Ga -2.74 -0.28 -0.98; In -2.12 -0.56 2.03", "imaginary_wavenumber_cm⁻¹": 533}, "end": {"hydrogen_is": "a hydroxyl", "hydrogen": [{"nearest_O_Å": 0.99, "next_O_Å": 1.66, "between_those_O_Å": 2.64, "nearest_O's_metals": "In at 2.21 Å (5 O), In at 2.22 Å (5 O), In at 2.60 Å (6 O)", "Bader_charge_e": 0.59}]}, "end_over_the_start_eV": {"r²SCAN": 0.42, "HSE06": 0.34, "DD-PBE0": 0.33, "HISS": 0.24, "HSE06, relaxed": 0.35}, "barrier_eV": {"r²SCAN": 0.6, "HSE06": 0.58, "DD-PBE0": 0.57, "HISS": 0.52, "HSE06, relaxed": 0.58}, "barrier's_range_across_methods": {"eV": 0.08, "percent_of_their_mean": 14}, "zero-point_change_eV": -0.07, "rates": {"100 °C": {"prefactor_THz": 34.0, "log10_of_the_rate_per_second": {"r²SCAN": 5.5, "HSE06": 5.8, "DD-PBE0": 5.8, "HISS": 6.6, "HSE06, relaxed": 5.7}, "range_in_decades": 1.1, "H's_rate_over_D's": 3.4}, "250 °C": {"prefactor_THz": 15.0, "log10_of_the_rate_per_second": {"r²SCAN": 7.4, "HSE06": 7.6, "DD-PBE0": 7.7, "HISS": 8.2, "HSE06, relaxed": 7.6}, "range_in_decades": 0.8, "H's_rate_over_D's": 2.5}, "400 °C": {"prefactor_THz": 9.5, "log10_of_the_rate_per_second": {"r²SCAN": 8.5, "HSE06": 8.7, "DD-PBE0": 8.7, "HISS": 9.1, "HSE06, relaxed": 8.6}, "range_in_decades": 0.6, "H's_rate_over_D's": 2.1}}}]}, {"charge": "−1", "start": {"hydrogen_is": "H on metal", "hydrogen": [{"nearest_O_Å": 2.545, "its_metals": "Ga at 1.59 Å (3 O), In at 2.21 Å (5 O)", "Bader_charge_e": -0.45}]}, "search": "43 relaxations at neighbouring places, 20 NEBs and 29 saddles", "ionising": "It can give electrons to the conduction band, as it becomes a hydroxyl. In r²SCAN the lowest such way found has its top 1.32 eV over the start. That is only an upper bound, and has no rate, since the band lies well over its true edge at this k-point.", "hops": [{"hop": "from H on metal to a hydroxyl", "saddles_on_the_way": 1, "H_moves_Å": [2.18], "film's_change": {"furthest_move": "Zn by 0.29 Å"}, "saddle": {"its_unstable_mode_moves_most": "H", "hydrogen": [{"nearest_O_Å": 1.329, "next_O_Å": 2.67, "between_those_O_Å": 3.5, "nearest_O's_metals": "Zn at 1.97 Å (4 O), In at 2.11 Å (5 O), In at 2.19 Å (5 O)", "its_metals": "Ga at 1.76 Å (3 O), In at 2.35 Å (5 O)", "Bader_charge_e": 0.0}], "atoms_within_3.5_Å_of_the_moving_H_xyz": "H 0.00 0.00 0.00; O 0.42 0.06 1.26; Ga -0.83 -0.57 -1.44; In 2.29 0.41 0.35; In 0.22 -2.12 1.33; Zn -0.08 2.30 -1.36; O -2.26 -1.33 -0.52; O -1.61 1.15 -2.01; O 1.69 2.33 -0.45; Zn -0.14 1.24 2.73; O 2.28 -1.89 0.59; O -0.16 -1.90 -2.62; O -1.70 -1.80 2.20; In -3.04 -0.40 1.30", "imaginary_wavenumber_cm⁻¹": 1197}, "end": {"hydrogen_is": "a hydroxyl", "hydrogen": [{"nearest_O_Å": 0.978, "next_O_Å": 2.78, "between_those_O_Å": 3.46, "nearest_O's_metals": "Zn at 2.01 Å (4 O), In at 2.18 Å (5 O), In at 2.31 Å (5 O)", "Bader_charge_e": 0.51}], "trapped_electrons": {"of_the_highest_filled_level": "Ga with 3 O has 21% (and gains 0.78 e)"}}, "end_over_the_start_eV": {"r²SCAN": 0.49, "HSE06": 0.53, "DD-PBE0": 0.59, "HISS": 0.84, "HSE06, relaxed": 0.52}, "barrier_eV": {"r²SCAN": 0.9, "HSE06": 0.96, "DD-PBE0": 1.0, "HISS": 1.17, "HSE06, relaxed": 0.96}, "barrier's_range_across_methods": {"eV": 0.27, "percent_of_their_mean": 27}, "zero-point_change_eV": -0.08, "rates": {"100 °C": {"prefactor_THz": 180.0, "log10_of_the_rate_per_second": {"HSE06": 1.3, "DD-PBE0": 0.8, "HISS": -1.5, "HSE06, relaxed": 1.3}, "range_in_decades": 2.8, "H's_rate_over_D's": 3.7}, "250 °C": {"prefactor_THz": 63.0, "log10_of_the_rate_per_second": {"HSE06": 4.6, "DD-PBE0": 4.2, "HISS": 2.5, "HSE06, relaxed": 4.5}, "range_in_decades": 2.0, "H's_rate_over_D's": 2.3}, "400 °C": {"prefactor_THz": 41.0, "log10_of_the_rate_per_second": {"HSE06": 6.4, "DD-PBE0": 6.2, "HISS": 4.9, "HSE06, relaxed": 6.4}, "range_in_decades": 1.6, "H's_rate_over_D's": 1.9}}, "notes": ["At the saddle, in r²SCAN, the highest filled level lies over the conduction edge or within 0.3 eV of it, so in a larger cell the band may take its electrons.", "At the end, in r²SCAN and HSE06, the highest filled level lies over the conduction edge or within 0.3 eV of it, so in a larger cell the band may take its electrons."]}, {"hop": "H moves among the metals", "saddles_on_the_way": 1, "H_moves_Å": [3.87], "film's_change": {"furthest_move": "O by 1.16 Å", "move_over_0.5_Å": "2 O and 1 Zn", "bonds_broken": "2 Zn–O", "bonds_made": "1 Ga–O and 1 Zn–O"}, "saddle": {"its_unstable_mode_moves_most": "H", "hydrogen": [{"nearest_O_Å": 2.328, "its_metals": "In at 1.77 Å (4 O), Zn at 2.02 Å (4 O)", "Bader_charge_e": -0.36}], "atoms_within_3.5_Å_of_the_moving_H_xyz": "H 0.00 0.00 0.00; In -1.32 -0.73 0.94; Zn -0.67 1.44 -1.25; O 1.07 -1.94 -0.71; O -1.99 1.28 0.30; O 2.25 0.30 0.93; O 1.17 0.77 -2.05; Zn 1.06 1.64 1.59; Zn 0.80 -1.17 -2.42; Ga 2.54 0.94 -0.81; Zn 2.28 -1.77 0.81; O -1.40 -0.11 2.96; O -0.99 -3.00 1.09; O -2.15 1.01 -2.46", "imaginary_wavenumber_cm⁻¹": 160}, "end": {"hydrogen_is": "H on metal", "hydrogen": [{"nearest_O_Å": 2.29, "its_metals": "Zn at 1.60 Å (3 O), Zn at 1.77 Å (4 O)", "Bader_charge_e": -0.43}]}, "end_over_the_start_eV": {"r²SCAN": 0.19, "HSE06": 0.19, "DD-PBE0": 0.21, "HISS": 0.29, "HSE06, relaxed": 0.19}, "barrier_eV": {"r²SCAN": 1.07, "HSE06": 1.11, "DD-PBE0": 1.11, "HISS": 1.21, "HSE06, relaxed": 1.1}, "barrier's_range_across_methods": {"eV": 0.14, "percent_of_their_mean": 13}, "zero-point_change_eV": -0.05, "rates": {"100 °C": {"prefactor_THz": 27.0, "log10_of_the_rate_per_second": {"r²SCAN": -1.0, "HSE06": -1.5, "DD-PBE0": -1.6, "HISS": -3.0, "HSE06, relaxed": -1.4}, "range_in_decades": 1.9, "H's_rate_over_D's": 1.4}, "250 °C": {"prefactor_THz": 22.0, "log10_of_the_rate_per_second": {"r²SCAN": 3.0, "HSE06": 2.7, "DD-PBE0": 2.6, "HISS": 1.6, "HSE06, relaxed": 2.8}, "range_in_decades": 1.4, "H's_rate_over_D's": 1.3}, "400 °C": {"prefactor_THz": 20.0, "log10_of_the_rate_per_second": {"r²SCAN": 5.3, "HSE06": 5.0, "DD-PBE0": 5.0, "HISS": 4.2, "HSE06, relaxed": 5.1}, "range_in_decades": 1.1, "H's_rate_over_D's": 1.2}}}]}], "note_on_the_runs": "A run of rough relaxations has up to four, with the time of all and the steps of the longest.", "run_times": ["rough r²SCAN relaxations of a search, in our DFT code, 17 runs (157 atoms): 104 to 540 s each on 8 vCPUs (AMD EPYC, Intel Xeon).", "rough r²SCAN bands, with their saddles and descents, in our DFT code, 46 runs (157 atoms): 88 to 2,052 s each on 8 vCPUs (AMD EPYC, Intel Xeon).", "r²SCAN saddle search and single point, in our DFT code, 6 runs (157 atoms): 188 to 308 s each on 8 vCPUs (AMD EPYC).", "single points in HSE06, DD-PBE0, HISS, with the search for lower states, in our DFT code, 10 runs (157 atoms): 37 to 99 s each on one H200.", "HSE06 saddle search and single point, in our DFT code, 5 runs (157 atoms): 25 to 33 s each on one H200.", "r²SCAN relaxation and single point, in our DFT code, 5 runs (157 atoms): 190 to 266 s each on 8 vCPUs (AMD EPYC).", "HSE06 relaxation and single point, in our DFT code, 5 runs (157 atoms): 20 to 27 s each on one H200.", "the whole cell's rough r²SCAN force constants, by finite differences, in our DFT code, 7 runs (157 atoms): 142 to 192 s each on one H200."]}